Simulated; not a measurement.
{"formula": "Na3LiPa2S6", "space_group": "C2/m", "property": "effective masses", "method": {"name": "r²SCAN without spin–orbit coupling or phonons, as the bare bands' conductivity masses, averaged over each edge's carriers at 300 K", "program": "The DFT code and BoltzTraP2 26.3.1"}, "notes": ["A carrier's mass is the harmonic mean over directions.", "The distance to the next band is the least at one k-point, among the states within 0.1 eV of the edge.", "The moments are held in their order, which a real crystal may have lost at 300 K. Another order, even of nearly the same energy, can halve or double a heavy mass.", "Values are capped at 50 mₑ. A heavier mass is only rough, and the interpolation's noise can make it far too light.", "In reality an actinide's 5f bands are much changed by spin–orbit coupling and by correlation, which are left out, so the figures for any edge that is made of them are only a rough guide.", "Coordinates of k are in the reciprocal axes of the conventional cell.", "The remaining notes are on the crystal's structure and ground state.", "Few compounds of Pa have been made, so a missing competing phase is likelier than usual.", "A partly filled 5f shell has several states in r²SCAN, and a calculation can end in one that is up to 0.1 eV per atom above the lowest, with another gap and another ranking of the magnetic orders.", "r²SCAN puts the filled 5f levels of protactinium too high and the empty ones too low, so the real gap may be much wider than r²SCAN's.", "With spin–orbit coupling a gap in r²SCAN is usually too narrow, so it needn't be nearer the real one than the gap without.", "r²SCAN can choose the wrong magnetic order, or give one to a crystal that really has none."], "caution": "Some of these results are doubtful; see the notes after them.", "structure": {"cell": {"a": 6.967, "b": 12.056, "c": 6.985, "beta": 109.41}, "sites": [["Na", "2a", 0, 0, 0], ["Na", "4g", 0, 0.3381, 0], ["Li", "2d", 0, 0.5, 0.5], ["Pa", "4h", 0, 0.1671, 0.5], ["S", "4i", 0.2338, 0, 0.7302], ["S", "8j", 0.2481, 0.3286, 0.7293]], "relaxed_in": "r²SCAN", "starting_structure": "a calculated one from the Alexandria database"}, "values": {"electron_mass_mₑ": 7.8, "electron_masses_by_direction_mₑ": {"at 2° from [101]": 4.7, "at 3° from [10−1]": 11, "along b": 13}, "electron_density_of_states_mass_mₑ": 11, "effective_density_of_conduction_states_at_300_K_per_cm3": 9.3e+20, "conduction_bottom_at": "near k = (0.64, 0.01, −0.58)", "distance_to_the_next_conduction_band_of_its_spin_eV": 0.0, "hole_mass_mₑ": "over 50", "hole_masses_by_direction_mₑ": {"at 2° from c": "over 50", "along b": "over 50", "at 2° from the normal to the bc plane": "over 50"}, "hole_density_of_states_mass_mₑ": 30, "effective_density_of_valence_states_at_300_K_per_cm3": 4.1e+21, "valence_top_at": "zone-boundary point k = (0, 1, 0)", "distance_to_the_next_valence_band_of_its_spin_eV": 2.35}, "ground_state": {"method": "r²SCAN", "program": "dft", "energy_above_hull_meV_per_atom": 1, "magnetic_order": "antiferromagnetic"}, "notes_on_the_results": {"notes": ["Holes, whose edge lies at the zone-boundary point k = (0, 1, 0): 99 mₑ at 2° from c, 1200 along b and 1500 at 2° from the normal to the bc plane, with a harmonic mean of 260. Their density-of-states mass, with all bands and valleys, is 29.8 mₑ. At the edge's own wavevector, the next band of its spin lies 2.41 eV lower. Among the states within 0.1 eV of the edge, that vertical distance falls to about 2.35 eV.", "HSE06 puts the conduction bottom at zone-boundary point k = (0, 1, 0), so the electrons' masses may differ from these.", "The gap of these bands, 0.79 eV, is well under HSE06's, 2.17, so their edges may be other states than the real ones, or have other shapes.", "The remaining notes are on the crystal's structure and ground state.", "The ground state's moments on protactinium are the spins alone, without the orbital moments that spin–orbit coupling brings. The real moments on protactinium, and their order, may be quite different, or they may vanish."], "on_the_method": {"known_error": "We have no test on magnets or on bands as narrow as its electrons' and holes', whose masses depend strongly on the functional, and whose real carriers often hop as small polarons."}}, "run_times": {"this_property": ["r²SCAN single point with band energies, 6 runs (12 atoms, 135 k-points, spin-polarised): from 22 s (bands at 64 k-points) to 56 s (bands at 320 k-points) on 16 vCPUs (Intel Xeon), summing to 4.0 min.", "BoltzTraP2, band interpolation and Boltzmann transport (12 atoms, 10 bands, 394 irreducible k-points): 6 s on 4 vCPUs (Intel Xeon).", "Together these used 65 vCPU-minutes."]}}